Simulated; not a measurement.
{"formula": "V4O3F9", "space_group": "P1", "property": "Bader charges", "method": {"name": "r²SCAN+U (U = 1 eV on V), with Bader's analysis of the density", "program": "our DFT code", "known_error": "In our tests on over 100 crystals, our DFT code's and VASP's mean charges of an element differed by 0.01 e in the median, and by about 0.3 e at most, in perchlorates, where our DFT code's match a calculation with all the electrons."}, "notes": ["Sites are numbered by element in the order of the structure's list, and are given only where an element's atoms differ by 0.05 e or more.", "A Bader charge is not an oxidation state: in a salt it's usually smaller, and in an alloy it also counts how the atoms share the space.", "Our own script averages the atoms' charges, and gives any maximum of the density on a bond between two like atoms of a non-metal or metalloid to those atoms.", "The remaining notes are on the crystal's structure and ground state.", "In our tests on five chlorides and bromides, the gap in r²SCAN with a U was up to 1.5 eV too narrow. We have tested no fluoride, whose gap may be several eV too narrow.", "r²SCAN+U can choose the wrong magnetic order, or give one to a crystal that really has none."], "caution": "The crystal's structure or ground state is in some doubt; see the notes after the results.", "structure": {"cell": {"a": 5.102, "b": 5.323, "c": 7.399, "alpha": 92.54, "beta": 90.24, "gamma": 90.41}, "sites": [["V", "1a", 0, 0, 0], ["V", "1a", 0.0041, 0.0253, 0.5094], ["V", "1a", 0.4733, 0.4812, 0.0022], ["V", "1a", 0.5137, 0.5166, 0.4974], ["O", "1a", 0.1862, 0.2718, 0.5431], ["O", "1a", 0.251, 0.1877, 0.9661], ["O", "1a", 0.758, 0.7006, 0.4629], ["F", "1a", 0.0771, 0.9611, 0.2556], ["F", "1a", 0.1745, 0.6834, 0.9466], ["F", "1a", 0.2613, 0.7737, 0.5663], ["F", "1a", 0.3735, 0.4964, 0.2537], ["F", "1a", 0.5776, 0.4737, 0.7531], ["F", "1a", 0.6866, 0.7894, 0.0446], ["F", "1a", 0.6829, 0.196, 0.4457], ["F", "1a", 0.7679, 0.282, 0.0634], ["F", "1a", 0.8679, -0.0032, 0.7523]], "relaxed_in": "r²SCAN+U (U = 1 eV on V)", "starting_structure": "a calculated one from the Alexandria database"}, "values": {"mean_charges_e": {"V": 2.26, "O": -0.88, "F": -0.71}, "charges_of_unlike_sites_e": {"V1": 2.29, "V2": 2.28, "V3": 2.19, "V4": 2.28}, "mean_basin_volumes_Å3": {"V": 7.2, "O": 15.1, "F": 13.9}}, "ground_state": {"method": "r²SCAN+U", "program": "our DFT code", "energy_above_hull_meV_per_atom": 16, "magnetic_order": "ferrimagnetic"}, "notes_on_the_results": {"notes": ["The remaining notes are on the crystal's structure and ground state.", "Another structure of this formula, one from the Materials Project in space group P1 too but with its atoms arranged differently, lies 16 meV per atom below the crystal."]}, "run_times": {"this_property": ["Our DFT code, r²SCAN+U single point with Bader charges (16 atoms, 192 k-points, spin-polarised): 2.6 min on 16 vCPUs (Intel Xeon)."]}}